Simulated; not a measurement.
{"formula": "ScAl2Si", "space_group": "I4/mmm", "property": "electric field gradients and quadrupole couplings", "method": {"name": "r²SCAN", "program": "dft", "known_error": "In our tests on 74 crystals, 83 quadrupole couplings of various elements lay typically 10% from the measured ones, and within 25% four times in five, though small ones can be far off."}, "notes": ["The gradients are for atoms at rest. Vzz is the tensor's principal value of largest size. A coupling is the size of eQVzz/h, for the isotope's tabulated quadrupole moment Q (Stone, IAEA, INDC(NDS)-0833, 2021)."], "caution": "Some of these results are doubtful; see the notes after them.", "structure": {"cell": {"a": 3.842, "c": 9.021}, "sites": [["Sc", "2a", 0, 0, 0], ["Al", "4d", 0, 0.5, 0.25], ["Si", "2b", 0, 0, 0.5]], "relaxed_in": "r²SCAN", "starting_structure": "a calculated one from the Alexandria database"}, "values": {"sites": {"Sc": {"Vzz_1e21_V_per_m2": -0.78, "asymmetry": 0.0, "isotope": "45Sc", "quadrupole_coupling_size_MHz": 4.17, "highest_NQR_line_MHz": 0.894}, "Al": {"Vzz_1e21_V_per_m2": 0.11, "asymmetry": 0.0, "Vzz_axis": "along c", "isotope": "27Al", "quadrupole_coupling_size_MHz": 0.396, "highest_NQR_line_MHz": 0.119}, "Si": {"Vzz_1e21_V_per_m2": 6.38, "asymmetry": 0.0}}}, "ground_state": {"method": "r²SCAN", "program": "dft", "energy_above_hull_meV_per_atom": 72, "magnetic_order": "none"}, "notes_on_the_results": {"notes": ["By Löwdin's projections, Al's p orbital along the axis of Vzz holds 0.77 electrons, and the two across it 0.72 each on average. These counts move charge from anions to cations, so they compare only between sites with like neighbours, and to about 0.03 electron. In our tests an imbalance of under 0.2 electron followed the gradient poorly.", "At Sc and Si, a coarser mesh of k-points may change the gradient by up to a quarter, or by 0.04 × 10²¹ V/m² where it is small."]}, "run_times": {"this_property": ["r²SCAN single point with electric field gradients (4 atoms, 16,200 k-points): 11 s on 16 vCPUs (AMD EPYC).", "r²SCAN single point with electric field gradients (4 atoms, 6,561 k-points): 13 s on 4 vCPUs (AMD EPYC).", "r²SCAN single point (4 atoms, 3,200 k-points): 10 s on 4 vCPUs (AMD EPYC).", "Together these used 4.5 vCPU-minutes."]}}